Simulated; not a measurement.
{"formula": "LaPtP", "space_group": "P-6m2", "property": "optical response and colour of a metal", "method": {"name": "r²SCAN", "program": "dft", "known_error": "In our tests on 21 metals, its reflectance near 633 nm missed the measured one by 4 percentage points in the median, but by 19 to 28 in copper, TiN and AuAl₂, and in an earlier test by 38 in VN."}, "notes": ["The spectrum is that of independent particles, without local fields or spin–orbit coupling. The free electrons' damping isn't calculated, but taken as 0.1 eV. The transitions between bands are smeared by 0.1 eV, and their lifetimes, which would smooth peaks and dips, are left out.", "A reflectance is a flat surface's at normal incidence, and the colour is that of its mirror reflection in daylight. They and ε are means over polarisations. The film is free-standing and has that mean ε, and the sunlight is AM1.5G. The sphere is far smaller than the wavelength, and a value for a range is a mean over photon energy. The dip is the lowest clear local minimum from 390 to 750 nm, and its place is only rough.", "r²SCAN misplaces the f levels of La, so the transitions from or to them are unreliable.", "The lowest plasmon is taken as the first energy at which ε₁ rises through zero with an ε₂ under 2, or under 5 if that zero is sharp. The strongest peak of energy loss can lie far higher. Over 8 eV ε₁ often grazes zero, so the plasmon can be many eV wide, and another zero could have counted. Its energy hasn't been tested against measurement."], "structure": {"cell": {"a": 4.23, "c": 4.109}, "sites": [["La", "1a", 0, 0, 0], ["Pt", "1d", "1/3", "2/3", 0.5], ["P", "1f", "2/3", "1/3", 0.5]], "relaxed_in": "r²SCAN", "starting_structure": "a calculated one from the Alexandria database"}, "values": {"unscreened_plasma_energy_of_free_electrons_eV": 2.56, "least_unscreened_plasma_energy_over_polarisations_eV": 2.15, "polarisation_of_plasmon_and_onset": "across c", "lowest_plasmon_eV": 14.63, "interband_onset_eV": null, "reflectance_percent": {"450 nm": 42, "550 nm": 39, "633 nm": 43, "650 nm": 45}, "permittivity_at_633_nm": {"ε1": 5.2, "ε2": 13}, "dip_in_reflectance": {"wavelength_nm": 520, "reflectance_percent": 36}, "interband_ε2": {"0.5 eV": 18, "0.75 eV": 12, "1 eV": 5.6, "1.25 eV": 7.1, "1.5 eV": 20, "2 eV": 13, "3 eV": 12, "5 eV": 9.0}, "colour_CIELAB": {"L*": 69, "a*": 6, "b*": -2, "C*": 6}, "sunlight_absorbed_by_an_opaque_piece_percent": 57, "daylight_through_a_10_nm_film_percent": 35, "width_of_hyperbolic_range_eV": 0.0, "absorption_of_a_small_sphere_in_water_um2_per_um3": {"400 to 700 nm": 13, "700 to 1350 nm": 3.1}, "mean_interband_ε2_from_800_to_2500_nm": 11}, "ground_state": {"method": "r²SCAN", "program": "dft", "energy_above_hull_meV_per_atom": 0, "magnetic_order": "none"}, "notes_on_the_results": {"notes": ["The free electrons' plasma energy is 2.56 eV (2.7 across c and 2.1 along c). The plasmon is given for light polarised across c, where the crystal conducts best. That polarisation's ε₁ first rises through zero at 0.84 eV, but with an ε₂ of 14 that is too damped to count as a plasmon. The lowest zero that is sharp, or has little loss, is the plasmon at 14.63 eV.", "Up to 8 eV, the mean ε₂ of the transitions between bands has a local peak of 27 at 1.6 eV. For light polarised across c, the ε₂ of the transitions between bands is already over 1 at 0.3 eV, the lowest energy that is looked at, so no onset is given. A clear window, in which it stays under 1 just above the plasmon, is looked for only where the plasmon lies under 5 eV.", "Between 0.5 and 5 eV, a small sphere of it in water absorbs with its most prominent peak at 2.31 eV, where its cross-section for each volume is 13 μm² per μm³ and ε is 3.9 + 9.5i for the polarisation that absorbs most. By 5 eV that cross-section has risen further, to 48. The sphere's plasmon needs ε₁ near −3.5 and a small ε₂.", "From 7.05 eV to 8 eV, the highest that is looked at, ε₁ is negative for one polarisation and positive for another, and that is the widest of several such stretches. But to count as hyperbolic it has to be larger in size than ε₂ in both, and no such range is 0.05 eV wide. Within that stretch it comes nearest at 7.55 eV, where ε is −1.2 + 5.7i across c and 1.1 + 4.8i along c."]}, "run_times": {"this_property": ["r²SCAN single point with independent-particle optics (3 atoms, 1,100 k-points, 54 bands, k·p interpolation between the k-points): 36 s on 4 vCPUs (AMD EPYC)."]}}